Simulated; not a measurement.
{"formula": "CaMg3GeN4", "space_group": "Cm", "property": "point defect", "of": {"defect": "Al on Mg's site", "site": ["Mg", "2a", 0.7895, 0, 0.152]}, "method": {"name": "HSE06 supercell at one k-point, with the atoms held where r²SCAN left them after a search in PBEsol, and corrected for its size", "program": "VASP 6.6.1, with our DFT code for the band gap and the permittivities, and pydefect 0.10.1 for the correction"}, "notes": ["Only the nearest neighbours are listed, so longer bonds may be left out.", "A shallow level's depth isn't the hybrid's own, since the model takes its mass and permittivity from the study in r²SCAN.", "The remaining notes are on the crystal's structure and ground state.", "The gap in r²SCAN is typically 20 to 30% too narrow, by our tests."], "caution": "Some of these results are doubtful; see the notes after them.", "structure": {"cell": {"a": 11.378, "b": 3.296, "c": 8.249, "beta": 131.99}, "sites": [["Ca", "2a", 0, 0, 0], ["Mg", "2a", 0.1413, 0, 0.7886], ["Mg", "2a", 0.3381, 0, 0.5367], ["Mg", "2a", 0.7895, 0, 0.152], ["Ge", "2a", 0.5856, 0, 0.3785], ["N", "2a", 0.1395, 0, 0.5378], ["N", "2a", 0.3815, 0, 0.1127], ["N", "2a", 0.5566, 0, 0.8377], ["N", "2a", 0.7257, 0, 0.333]], "relaxed_in": "r²SCAN", "starting_structure": "a calculated one, made by putting other elements into a structure from the Materials Project or the Crystallography Open Database and relaxing it with the learned potential PET-OMat"}, "values": {"host_band_gap_eV": 2.32, "stable_charges": [1, 0], "transition_levels": [{"charges": "+1/0", "above_valence_band_eV": 2.3, "below_conduction_band_eV": 0.02, "kind": "shallow donor"}]}, "ground_state": {"method": "r²SCAN", "program": "our DFT code", "energy_above_hull_meV_per_atom": 47, "magnetic_order": "none"}, "notes_on_the_results": {"notes": ["Charges from +1 to −1 were calculated, in a supercell of 72 atoms whose images lie 10.6 Å apart. There, at one mean-value k-point, away from Γ, VASP relaxed 13 defect structures with PBEsol, and then, with r²SCAN, the best at each charge that the defect held. A relaxation stops, often at its first step in the second functional, once it is predicted to gain under 4 meV more in the first or 8 meV in the second, and that gain is counted. One that runs out of steps may have up to 50 meV left. The size correction (after Kumagai and Oba) uses a static permittivity of 10.5 to 15.8 by axis. Of three sites it is on the one that is lowest at a charge of +1, by 0.01 and 0.01 eV in PBEsol. Its other charges were started only there, and on another site its levels may differ.", "VASP then ran HSE06 on three of the defect's structures and on the perfect cell, with the atoms held. Those are the states that were stable in r²SCAN or might become so, and the hybrid hasn't tested any other charge. The valence-band top is the perfect cell's highest level, moved by r²SCAN's step from its k-point to the true top, and the gap of 2.3 eV is HSE06's by our DFT code.", "As the Fermi level rises through the gap, the defect's charge goes from +1 to 0. (+1/0) is shallow: no deeper state of its electron was found, and a hydrogen-like model with a calculated band mass of 0.27 free-electron masses binds it by roughly 0.02 eV. No negative state was found to be stable in the gap (though the crossing (+1/−1) lies only 0.14 eV inside the conduction band).", "Counting from the valence-band top, the study from r²SCAN's energies, in the same gap, has (+1/0) shallow, about 0.02 eV from the conduction-band bottom by a hydrogen-like model.", "At a charge of +1, it has 4 N at 1.91 Å, where Mg had 4 N at 2.05 to 2.13 Å.", "In HSE06 some of the charge is in a band at a charge of 0, so that state is left out.", "At a charge of −1 the extra electrons spread widely from each of the search's usual starting structures that settled in PBEsol, whose conduction band lies too low. So four distorted starting structures were relaxed again at a k-point where that band lies 0.77 eV higher. The lowest structure that kept those electrons localised was relaxed in r²SCAN at the usual k-point, and kept them there too.", "These further numbers aren't settled. A state at a charge of 0 isn't counted, since some of the charge is in a band. If it is counted, then by HSE06's own states, at +1, 0 and −1, (+1/0) lies 0.20 eV inside the conduction band. The energy of so spread an electron depends on the cell. At its one k-point, the perfect crystal's lowest empty level lies 0.52 eV above the conduction-band bottom, and the electron gains up to 0.14 eV by exchange with itself.", "The remaining notes are on the crystal's structure and ground state.", "The crystal lies 47 meV per atom above another structure of this formula, one built by analogy with a form of CaMg₃SiN₄, in space group I4_1/a."], "on_the_method": {"known_error": "Twenty donors' levels were 0.13 eV from measured ones on average, but the eight deeper than 0.1 eV were 0.3 off and the worst 1.2."}}, "run_times": {"this_property": ["Our DFT code, r²SCAN single point (9 atoms, 81 k-points): 13 s on 4 vCPUs (Intel Xeon).", "Our DFT code, HSE06 single point with band energies (9 atoms, 81 k-points, bands at 2 k-points): 62 s on 16 vCPUs (Intel Xeon).", "Our DFT code, r²SCAN single point with band energies (9 atoms, 192 k-points, bands at 4 k-points): 18 s on 4 vCPUs (Intel Xeon).", "Our DFT code, r²SCAN DFPT Γ-point phonons, permittivity and Born charges with their ground state (9 atoms, 144 k-points, further k-points of its own for the field's response): 4.3 min on 4 vCPUs (Intel Xeon Platinum 8259CL).", "pydefect, finite-size charge corrections, 15 runs: 2 to 3 s each on 4 vCPUs, summing to 31 s.", "Its runs, timed or not, include those on the perfect crystal, and the semilocal search for the defect's structures."]}}